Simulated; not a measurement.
{"formula": "Sc8C3ON3", "space_group": "R-3m", "property": "electric field gradients and quadrupole couplings", "method": {"name": "r²SCAN", "program": "dft", "known_error": "In our tests on 74 crystals, 83 quadrupole couplings of various elements lay typically 10% from the measured ones, and within 25% four times in five, though small ones can be far off."}, "notes": ["The gradients are for atoms at rest. Vzz is the tensor's principal value of largest size. A coupling is the size of eQVzz/h, for the isotope's tabulated quadrupole moment Q (Stone, IAEA, INDC(NDS)-0833, 2021). A site's number counts its element's sites in the structure's order."], "caution": "Some of these results are doubtful; see the notes after them.", "values": {"sites": {"Sc1": {"Vzz_1e21_V_per_m2": -0.22, "asymmetry": 0.0, "Vzz_axis": "along c", "isotope": "45Sc", "quadrupole_coupling_size_MHz": 1.16, "highest_NQR_line_MHz": 0.249}, "Sc2": {"Vzz_1e21_V_per_m2": 7.03, "asymmetry": 0.0, "Vzz_axis": "towards a neighbouring O", "isotope": "45Sc", "quadrupole_coupling_size_MHz": 37.4, "highest_NQR_line_MHz": 8.01}, "C": {"Vzz_1e21_V_per_m2": 0.84, "asymmetry": 0.13}, "O": {"Vzz_1e21_V_per_m2": 0.81, "asymmetry": 0.0, "isotope": "17O", "quadrupole_coupling_size_MHz": 0.5, "highest_NQR_line_MHz": 0.15}, "N": {"Vzz_1e21_V_per_m2": -0.95, "asymmetry": 0.08, "isotope": "14N", "quadrupole_coupling_size_MHz": 0.469, "highest_NQR_line_MHz": 0.361}}}, "structure": {"cell": {"a": 6.459, "c": 15.853}, "sites": [["Sc", "6c", 0, 0, 0.2521], ["Sc", "18h", 0.1639, 0.8361, 0.5824], ["C", "9d", 0.5, 0, 0.5], ["O", "3b", 0, 0, 0.5], ["N", "9e", 0.5, 0, 0]], "relaxed_in": "r²SCAN", "starting_structure": "a calculated one from the Alexandria database"}, "ground_state": {"method": "r²SCAN", "program": "dft", "energy_above_hull_meV_per_atom": 105, "magnetic_order": "none"}, "notes_on_the_results": {"notes": ["At C, O and N, a coarser mesh of k-points may change the gradient by up to a quarter, or by 0.04 × 10²¹ V/m² where it is small."]}, "run_times": {"this_property": ["r²SCAN single point with electric field gradients, 2 runs (15 atoms): 7 s (8×8×8 k-mesh) and 12 s (1,024 k-points) on 16 vCPUs (AMD EPYC)."]}}